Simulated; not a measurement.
{"formula": "SmFeO3", "space_group": "Pnma", "property": "relaxed structure and ground state", "method": {"name": "AM05", "program": "VASP 6.6.1", "in_general": "The crystal is relaxed with density functional theory in VASP, a plane-wave PAW code, using AM05, a GGA functional, with spin. DFT starts from a learned potential's guess (PET-MAD or PET-OMat) where that lies near the starting structure, and from the starting structure too where the guess goes far. A few collinear magnetic orders are tried wherever a moment survives, and the relaxation keeps the starting symmetry unless such an order lowers it. All this is at 0 K, for perfectly ordered crystals, without zero-point energy, spin–orbit coupling, a Hubbard U or long-range dispersion forces. VASP gives the energies, forces and stresses, and our own optimiser moves the atoms and the cell, with the stress corrected for the finite cutoff.", "caveats": ["Sm's empty 4f level may really lie below the conduction band, and narrow the gap.", "Holding 4f in the core can leave false steps in formation energy against La and Lu, which keep it in the valence. We haven't measured them in AM05. A frozen 4f shell overstates the lanthanides' contraction. In our r²SCAN tests against measured cells, insulators' volumes were typically 2% too large with Pr or Nd and 1 to 2% too small with Dy to Tm, against 0.5% too large with Y, La or Lu.", "Our PAW files hold the 4f electrons of Sm in the core, as those of a trivalent ion, so its 4f moments and levels are left out unless a method treats that shell by name."]}, "notes": ["Sm is calculated as trivalent, with its 4f electrons held in the core, so their moment and levels are left out."], "structure": {"cell": {"a": 5.639, "b": 7.614, "c": 5.315}, "sites": [["Sm", "4c", 0.0675, 0.25, 0.518], ["Fe", "4a", 0, 0, 0], ["O", "4c", 0.47, 0.25, 0.4021], ["O", "8d", 0.1986, 0.551, 0.3018]], "relaxed_in": "AM05", "starting_structure": "a measured one from the Crystallography Open Database", "before_relaxation": {"space_group": "Pnma", "cell": {"a": 5.592, "b": 7.706, "c": 5.398}, "sites": [["Sm", "4c", 0.0555, 0.25, 0.5147], ["Fe", "4a", 0, 0, 0], ["O", "4c", 0.474, 0.25, 0.408], ["O", "8d", 0.199, 0.545, 0.303]]}}, "values": {"volume_Å3_per_atom": 11.41, "density_g_per_cm3": 7.4, "band_gap_eV": 0.38, "least_direct_gap_eV": 0.38, "magnetic_order_without_4f_moments": "antiferromagnetic", "net_spin_moment_without_4f_moments_μB_per_formula_unit": 0.0, "largest_atomic_spin_moment_without_4f_moments_μB": 3.46}, "measured": ["Measured at an unlisted temperature: a = 5.592 Å, b = 7.706 Å and c = 5.398 Å (Sangaletti et al., Journal of the European Ceramic Society 21, 719, 2001; COD 1526441). The relaxed volume is 1.9% smaller. In the measured cell, the relaxed fractional coordinates put every atom within 0.07 Å of its measured place."], "notes_on_the_results": {"notes": ["Relaxed SmFeO₃: space group Pnma, 20 atoms in the primitive cell, 11.41 Å³ per atom, 7.40 g/cm³", "Neighbours: Sm has 8 O at 2.30 to 2.67 Å [1 more O at 3.13 Å]. Fe has 6 O (2 at 1.98, 2 at 1.99 and 2 at 2.04 Å) [FeO₆ octahedron]. O1 has 2 Fe at 1.98 Å (148° apart) and 2 Sm at 2.30 and 2.35 Å. O2 has 2 Fe at 1.99 and 2.04 Å (148° apart) and 3 Sm (1 at 2.34, 1 at 2.51 and 1 at 2.67 Å). The shortest Sm–Fe distance is 3.10 Å, Sm–Sm 3.75 Å and Fe–Fe 3.81 Å.", "Elemental O couldn't be calculated in AM05, so there is no formation energy.", "Holding 4f in the core can leave false steps in formation energy against La and Lu, which keep it in the valence. We haven't measured them in AM05. A frozen 4f shell overstates the lanthanides' contraction. In our r²SCAN tests against measured cells, insulators' volumes were typically 2% too large with Pr or Nd and 1 to 2% too small with Dy to Tm, against 0.5% too large with Y, La or Lu. Sm's empty 4f level may really lie below the conduction band, and narrow the gap.", "Magnetism: antiferromagnetic, with no net moment. Spins are opposed in all of the Fe–Fe pairs at 3.81 Å and in all at 3.87 Å. The spins form alternating (110) layers, 2.3 Å apart. The pairs that O bridges at over 140° are Fe–O–Fe at 3.81 Å (148°) and 3.87 Å (148°), all opposed. The moments within atomic spheres, whose radii are about 0.4 of each atom's shortest bond and so grow with it, are Fe ±3.46 μB. Sm's 4f moment is left out, since its 4f electrons are held in the core.", "This is the lowest state found from 30 collinear starts. On one structure close to the final one, rougher runs with fewer k-points give the states these energies in meV per Fe, by the share of Fe–Fe pairs that are opposed: this order (all at 3.81 Å and all at 3.87 Å), −141; none at 3.81 Å and all at 3.87 Å, −60; half at 3.81 Å and half at 3.87 Å, −17.4; none at 3.81 Å and half at 3.87 Å, −17.3; parallel, 0. With each relaxed and with the full k-points, this state lies 58 meV per Fe below parallel spins. The list leaves out further states, from −4.4 up. In the list, the states at −60, −17.4, −17.3 and 0 are metals.", "Band gap (AM05): 0.38 eV, direct, at the zone-boundary point k = (0, 0.5, 0.5). Here k is in the reciprocal axes of the conventional cell."]}, "run_times": {"this_calculation": ["VASP, AM05 single point, 38 runs: from 60 s (20 atoms, 24 k-points, spin-polarised, light settings) to 42 min (80 atoms, 16 k-points, spin-polarised, light settings) on 32 vCPUs, summing to 3.4 h.", "The learned potential PET-OMat, finite-difference Hessian to precondition DFT's relaxation, 9 runs: from 9 s to 15 s (both of those: 20 atoms) on 4 vCPUs, summing to 1.9 min.", "VASP, AM05 relaxation, 9 runs (spin-polarised): from 8.4 min (20 atoms, 216 k-points, 3 steps) to 82 min (40 atoms, 48 k-points, 13 steps) on 32 vCPUs, summing to 5.2 h.", "VASP, AM05 single point with band energies (20 atoms, 96 k-points, bands at 171 k-points, spin-polarised): 17 min on 32 vCPUs (AMD EPYC).", "Together these used 287 vCPU-hours."]}}